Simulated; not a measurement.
{"formula": "Cu2ZnSnSe3S", "space_group": "P1", "property": "point defect", "of": {"defect": "Zn vacancy"}, "method": {"name": "DD-RSH-CAM supercell at one k-point, with the atoms held where r²SCAN left them after a search in PBEsol, and corrected for its size", "program": "VASP 6.6.1, with our DFT code for the band gap and the permittivities, and pydefect 0.10.1 for the correction"}, "notes": ["Charges from +2 to −2 were calculated, in a supercell of 48 atoms whose images lie 10.5 Å apart. There, at one mean-value k-point, away from Γ, VASP relaxed 22 defect structures with PBEsol, and then, with r²SCAN, the best at each charge that the defect held. A relaxation stops, often at its first step in the second functional, once it is predicted to gain under 4 meV more in the first or 8 meV in the second, and that gain is counted. One that runs out of steps may have up to 50 meV left. The size correction (after Kumagai and Oba) uses a static permittivity of 12.4 to 13.3 by axis, from our DFT code's perturbation theory with r²SCAN. That functional gives this crystal a direct gap of only 0.19 eV, so the permittivity is a rough one, from a coarse k-mesh that avoids the points of high symmetry.", "At a charge of 0 or above, the vacancy's holes can bond the anions around it in many ways. So further starting structures brought those anions together, or moved one towards the empty site. The most promising new structures, if any, were also relaxed in r²SCAN, and count where it finds them clearly lower. A still lower one isn't ruled out.", "The remaining notes are on the crystal's structure and ground state.", "r²SCAN puts Cu's and Ag's filled d levels too high, so such a compound's gap is typically 0.6 to 1.1 eV too narrow, and can close."], "caution": "Some of these results are doubtful; see the notes after them.", "values": {"host_band_gap_eV": 1.21, "stable_charges": [0, -1, -2], "further_charges_may_be_stable": true, "transition_levels": [{"charges": "0/-1", "above_valence_band_eV": null, "below_conduction_band_eV": null}, {"charges": "-1/-2", "above_valence_band_eV": null, "below_conduction_band_eV": null}]}, "structure": {"cell": {"a": 5.625, "b": 5.627, "c": 6.872, "alpha": 114.05, "beta": 113.9, "gamma": 90.16}, "sites": [["Cu", "1a", 0, 0, 0], ["Cu", "1a", 0.2953, 0.7635, 0.5282], ["Zn", "1a", 0.5277, 0.4827, 0.0084], ["Sn", "1a", 0.7702, 0.2402, 0.5157], ["Se", "1a", 0.1623, 0.6411, 0.7755], ["Se", "1a", 0.3739, 0.373, 0.2542], ["Se", "1a", 0.9134, 0.8537, 0.2547], ["S", "1a", 0.6448, 0.1129, 0.7714]], "relaxed_in": "r²SCAN", "starting_structure": "a calculated one from the Materials Project"}, "ground_state": {"method": "r²SCAN", "program": "our DFT code", "energy_above_hull_meV_per_atom": 16, "magnetic_order": "none"}, "notes_on_the_results": {"notes": ["Those differ slightly, which adds to the error of any difference between the runs, and can by itself fail a check.", "VASP then ran DD-RSH-CAM on three of the defect's structures and on the perfect cell, with the atoms held. Those are the states that were stable in r²SCAN or might become so, and the hybrid hasn't tested any other charge. The valence-band top is the perfect cell's highest level, moved by r²SCAN's step from its k-point to the true top, and the gap of 1.2 eV is DD-RSH-CAM's by our DFT code. These values leave out spin–orbit coupling, which narrows the ground state's gap by 0.02 eV. DD-RSH-CAM's share of exact exchange falls from 100% at short range to 8% at long range, which is the inverse of the crystal's electronic permittivity, and is half way between at 0.4 Å. In our tests DD-RSH-CAM gives Cu₂O its measured gap, but makes those of CuCl, CuBr and CuI 0.5 to 0.8 eV too wide.", "A carrier is widely spread in the hybrid. In so small a cell its exchange with itself and the size correction then make its level too deep, so that isn't settled. In our tests such acceptors came out 0.15 to 0.35 eV deeper than measured.", "As the Fermi level rises through the gap, the defect's charge goes from 0 to −1, then −2. (0/−1) isn't settled: at a charge of 0, a further hole may well be held like the one before it, but this method can't show by how much. (−1/−2) isn't settled, and came out 0.45 eV above the valence-band top and 0.75 eV below the conduction-band bottom. It isn't known whether the defect can turn positive.", "Counting from the valence-band top, the study from r²SCAN's energies, in HSE06's gap of 0.9 eV, has (0/−1) shallow, about 0.033 eV from the valence-band top by a hydrogen-like model; (−1/−2) shallow, about 0.13 eV from the valence-band top by a hydrogen-like model.", "At a charge of −2, its nearest S (at first 2.35 Å away) moves about 0.05 Å inwards, and its 3 nearest Se (at first 2.46 Å away) move about 0.15 Å inwards. At a charge of −1, with one unpaired electron, its nearest S (at first 2.35 Å away) moves by under 0.05 Å on average, and its 3 nearest Se (at first 2.46 Å away) move about 0.2 Å inwards.", "At a charge of −1 a carrier has a wide orbital, which in so small a cell gains up to 0.15 eV too much by exchange with itself, so it may be bound that much less."], "on_the_method": {"known_error": "This sort of defect wasn't checked systematically, but donors' levels deeper than 0.1 eV were 0.4 eV from measured ones on average, and anion vacancies' 0.2 eV."}}, "run_times": {"this_property": ["Our DFT code, r²SCAN DFPT permittivity and Born charges with their ground state (8 atoms, 294 k-points, 990-point k-mesh for the density and further k-points of its own for the field's response): 2.2 min on 16 vCPUs (AMD EPYC 9R45).", "Our DFT code, RPA@r²SCAN dielectric matrix at one q-point with its ground state (8 atoms, 4 k-points, 742 empty bands, 150 eV screening cutoff): 30 s on 16 vCPUs (Intel Xeon).", "Our DFT code, DD-RSH-CAM single point (8 atoms, 100 k-points): 2.7 min on 16 vCPUs (AMD EPYC).", "Our DFT code, DD-RSH-CAM's screened stand-in single point with band energies (8 atoms, 100 k-points, bands at 2 k-points): 2.6 min on 16 vCPUs (AMD EPYC).", "Our DFT code, r²SCAN single point (8 atoms, 4×4×4 k-mesh): 30 s on 4 vCPUs (Intel Xeon Platinum 8124M).", "Our DFT code, HSE06 single point with band energies, 2 runs (8 atoms, 100 k-points): 83 s (bands at 2 k-points) and 3.5 min (bands at 7 k-points) on 16 vCPUs.", "Our DFT code, HSE06 single point (8 atoms, 100 k-points): 2.8 min on 16 vCPUs (AMD EPYC).", "Our DFT code, r²SCAN single point with band energies (8 atoms, 5×5×5 k-mesh, bands at 4 k-points): 17 s on 4 vCPUs (Intel Xeon 6975P-C).", "Our DFT code, r²SCAN DFPT permittivity and Born charges with their ground state (8 atoms, 4×4×4 k-mesh): 10 min on 4 vCPUs (AMD EPYC 9R45).", "Our DFT code, r²SCAN DFPT Γ-point phonons with their ground state (8 atoms, 4×4×4 k-mesh): 4.3 min on 4 vCPUs (Intel Xeon 6975P-C).", "pydefect, finite-size charge corrections, 15 runs: 2 to 4 s each on 4 vCPUs, summing to 34 s.", "Its runs, timed or not, include those on the perfect crystal, and the semilocal search for the defect's structures."]}}